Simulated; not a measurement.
{"formula": "Ba2La2Se5", "space_group": "Cmce", "property": "lattice thermal conductivity", "of": {"temperature_K": 300}, "method": {"name": "the phonons' Boltzmann equation with three-phonon, four-phonon and isotope scattering, and wave-like tunnelling between branches, on forces from r²SCAN+rVV10", "program": "The DFT code, phono3py 4.13 and FourPhonon 1.3, with our own scripts for the force constants", "known_error": "In our test of r²SCAN near 300 K on 44 crystals that are bonded in three dimensions, it lay typically 13% above single crystals' measured values and 50% above polycrystals', and one in ten was off by a factor of 2."}, "notes": ["The crystal is taken as perfectly ordered, and any mixing of its elements on one kind of site, as in a solid solution, would usually lower the conductivity, and greatly if their masses differ widely.", "The conductivity is a mean over directions, for the perfect lattice as it is at 0 K, whether or not that survives to this temperature.", "The force constants were fitted to the forces in 78 randomly displaced supercells, with Born charges found by perturbation theory with r²SCAN.", "The strongest bonds set the cubic forces' share, which says little of a loosely held atom.", "The carriers' medians are weighted by the heat that each mode carries, and that of the free path needn't be the product of the other two. These medians follow whichever modes still carry the heat, so more scattering can raise them.", "Branches are counted from the lowest at each wavevector.", "The phonons' mesh has 490 wavevectors, and a listed mode's share of the heat is that of all its equivalent wavevectors together. The modes nearest Γ also stand for the longer waves that the mesh misses, so their shares, and those of the lowest frequencies, depend on the mesh.", "Tunnelling between branches is in the conductivity, and is left out of the shares of the heat and of the medians.", "An element's sites are numbered in the order in which the structure lists them.", "Wavevectors q are in the reciprocal axes of the conventional cell.", "The remaining notes are on the crystal's structure and ground state.", "The gap in r²SCAN+rVV10 is typically 20 to 30% too narrow, by our tests."], "structure": {"cell": {"a": 15.768, "b": 8.296, "c": 8.306}, "sites": [["Ba", "8d", 0.2, 0, 0], ["La", "8f", 0, 0.1594, 0.3401], ["Se", "4a", 0, 0, 0], ["Se", "16g", 0.1266, 0.1526, 0.6508]], "relaxed_in": "r²SCAN+rVV10", "starting_structure": "a calculated one from the Alexandria database"}, "values": {"conductivity_W_per_m_K": 1.3, "conductivity_by_axis_W_per_m_K": {"a": 1.3, "b": 1.2, "c": 1.4}, "isotopically_pure_conductivity_W_per_m_K": 1.3, "conductivity_in_100_nm_grains_W_per_m_K": 1.1, "conductivity_by_axis_within_one_100_nm_grain_W_per_m_K": {"a": 1.0, "b": 0.98, "c": 1.2}, "frequency_below_which_heat_is_carried_in_100_nm_grains_cm-1": {"50%": 44, "90%": 117}, "percent_of_heat_by_the_lowest_three_branches_in_100_nm_grains": 57, "lattice_thermal_diffusivity_mm2_per_s": 0.98, "isochoric_heat_capacity_MJ_per_m3_K": 1.34, "heat_carriers": {"median_free_path_nm": 16, "median_speed_km_per_s": 2.0, "median_lifetime_ps": 7.3, "percent_of_heat_capacity_that_carries_half_the_heat": 1.1}, "frequency_below_which_heat_is_carried_cm-1": {"50%": 37, "90%": 108}, "percent_of_heat_by_frequency_cm-1": {"0 to 20": 20, "20 to 40": 34, "40 to 60": 17, "60 to 80": 8, "80 to 100": 9, "100 to 120": 5, "120 to 140": 3, "over 140": 4}, "percent_of_heat_by_branch": {"1": 18, "2": 25, "3": 23, "4": 3, "5": 3, "6": 1, "7 to 54": 28}, "modes_that_carry_the_most_heat": [{"branch": 3, "at": "q = (1/5, 0, 0)", "equivalent_wavevectors": 2, "frequency_cm-1": 18, "speed_km_per_s": 4.3, "lifetime_ps": 55, "percent_of_heat": 3.7}, {"branch": 2, "at": "q = (1/5, 0, 1/7)", "equivalent_wavevectors": 4, "frequency_cm-1": 17, "speed_km_per_s": 2.3, "lifetime_ps": 46, "percent_of_heat": 2.2}, {"branch": 3, "at": "q = (0, 1/7, 1/7)", "equivalent_wavevectors": 4, "frequency_cm-1": 32, "speed_km_per_s": 3.8, "lifetime_ps": 16, "percent_of_heat": 2.2}, {"branch": 3, "at": "q = (0, 0, 1/7)", "equivalent_wavevectors": 2, "frequency_cm-1": 22, "speed_km_per_s": 3.7, "lifetime_ps": 26, "percent_of_heat": 2.0}, {"branch": 2, "at": "q = (1/5, 1/7, 0)", "equivalent_wavevectors": 4, "frequency_cm-1": 17, "speed_km_per_s": 2.5, "lifetime_ps": 36, "percent_of_heat": 2.0}, {"branch": 3, "at": "q = (1/5, 1/7, 1/7)", "equivalent_wavevectors": 8, "frequency_cm-1": 35, "speed_km_per_s": 3.5, "lifetime_ps": 9.9, "percent_of_heat": 2.0}, {"branch": 2, "at": "q = (1/5, 1/7, 1/7)", "equivalent_wavevectors": 8, "frequency_cm-1": 21, "speed_km_per_s": 2.5, "lifetime_ps": 20, "percent_of_heat": 2.0}, {"branch": 3, "at": "q = (1/5, 0, 1/7)", "equivalent_wavevectors": 4, "frequency_cm-1": 27, "speed_km_per_s": 3.7, "lifetime_ps": 16, "percent_of_heat": 2.0}], "heat_capacity_weighted_anharmonic_linewidth_percent_of_frequency": 1.9, "cubic_forces_at_classical_thermal_displacements_percent_of_harmonic": 17, "four_phonon_percent_of_heat_carrying_phonons_scattering": 7, "tunnelling_percent_of_conductivity": 15}, "ground_state": {"method": "r²SCAN+rVV10", "program": "dft", "energy_above_hull_meV_per_atom": 6, "magnetic_order": "none"}, "notes_on_the_results": {"notes": ["The conductivity would be 7% higher without four-phonon scattering, and unchanged in the relaxation-time approximation.", "Our own correction for the longest sound waves, which phono3py's mesh samples poorly, gives 10% of the conductivity.", "The grains' walls are taken to scatter every phonon. The conductivity in grains includes 0.19 W/(m K) of tunnelling, which was calculated again with the walls' scattering added to the modes' widths. The values by axis within one grain include tunnelling.", "Tunnelling isn't calculated again for the mean values without four-phonon scattering and with one isotope of each element, but is held at 0.19 W/(m K).", "By the fitted force constants, the lowest optical mode at Γ is 46 cm⁻¹, with 52% of its kinetic energy on Se (52% on Se2) and 41% on Ba; and the lowest mode of the waves that double the cell, at the zone-boundary point q = (1, 0, 0), is 26 cm⁻¹, moving the atoms mostly along b, with 47% of its kinetic energy on Se (39% on Se2), 33% on La and 19% on Ba. Under 40 cm⁻¹ the fit can be off by tens of cm⁻¹, and can hide a weak instability. A mode can be low because its atoms are heavy, so these shares needn't show which atom is held most loosely.", "A separate calculation of its harmonic spectrum, by frozen waves, found no imaginary mode at its own wavevectors."]}, "run_times": {"this_property": ["Drawing of randomly displaced supercells: 1 s on 4 vCPUs (AMD EPYC).", "r²SCAN+rVV10 single point, 82 runs: from 14 s (54 atoms, 4 k-points) to 63 s (90 atoms, 2×2×2 k-mesh) on 16 vCPUs, summing to 38 min.", "r²SCAN DFPT permittivity and Born charges with their ground state (18 atoms, 36 k-points, further k-points of its own for the field's response): 3.3 min on 16 vCPUs (Intel Xeon).", "phono3py and FourPhonon, phonon Boltzmann transport with three-phonon scattering and randomly sampled four-phonon processes, after a fit of force constants to given forces (18 atoms, 490 three-phonon q-points): 6.2 min on 16 vCPUs (Intel Xeon).", "Together these used 13 vCPU-hours."]}}